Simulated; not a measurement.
{"formula": "Gd2GeO5", "space_group": "Pnma", "property": "electronic permittivity and Born charges", "method": {"name": "HSE06 perturbation theory, with the ions held, on the structure from r²SCAN, in its magnetic order and averaged over that order's domains", "program": "dft", "known_error": "In our tests of HSE06 on 15 magnetic insulators, beside four in which it gave no value or didn't finish, the electronic permittivity was typically 6% from the measured one, and no crystal's mean error was much over 10%, except in two compounds of Eu, whose values were 20 and 51% too high."}, "notes": ["The indices and the reflectance, at normal incidence, hold well below the gap and above the vibrations, and the polarisability is by Clausius and Mossotti's relation. A single permittivity is a mean over directions, and the single index and the reflectance follow from the mean electronic permittivity. The principal indices are listed lowest first, and the birefringence is their spread.", "Tensors have x along a and y in the plane of a and b, and a Born tensor is that of the atom at its site's listed position, with a row for each direction of the field. An element's sites are numbered in the structure's order.", "The structure's stability wasn't tested in HSE06.", "The remaining notes are on the crystal's structure and ground state.", "The gap in r²SCAN is typically 20 to 30% too narrow, by our tests.", "r²SCAN can choose the wrong magnetic order, or give one to a crystal that really has none."], "caution": "Some of these results are doubtful; see the notes after them.", "structure": {"cell": {"a": 10.435, "b": 3.758, "c": 11.086}, "sites": [["Gd", "4c", 0.1028, 0.25, 0.2181], ["Gd", "4c", 0.1368, 0.25, 0.5555], ["Ge", "4c", 0.1816, 0.25, 0.8754], ["O", "4c", 0.0186, 0.25, 0.841], ["O", "4c", 0.2232, 0.25, 0.033], ["O", "4c", 0.2652, 0.25, 0.7313], ["O", "4c", 0.268, 0.25, 0.3779], ["O", "4c", 0.4905, 0.25, 0.104]], "relaxed_in": "r²SCAN", "starting_structure": "a guess, made by putting other elements into another crystal's structure, and relaxing or resizing it with learned potentials"}, "values": {"electronic_permittivity": 3.66, "refractive_index": 1.91, "principal_refractive_indices": [1.9, 1.906, 1.934], "birefringence": 0.034, "reflectance_below_the_gap": 0.098, "electronic_polarisability_Å3_per_formula_unit": 12.2, "electronic_permittivity_tensor": [[3.61, 0, 0], [0, 3.74, 0], [0, 0, 3.63]], "born_charges_e": [{"site": "Gd1", "mean": 3.93, "tensor": [[4.04, 0, -0.23], [0, 3.96, 0], [-0.41, 0, 3.8]]}, {"site": "Gd2", "mean": 3.76, "tensor": [[3.8, 0, 0.25], [0, 3.93, 0], [0.11, 0, 3.57]]}, {"site": "Ge", "mean": 3.75, "tensor": [[3.2, 0, 0.16], [0, 4.39, 0], [0.34, 0, 3.67]]}, {"site": "O1", "mean": -2.17, "tensor": [[-2.76, 0, -0.49], [0, -2.22, 0], [-0.44, 0, -1.52]]}, {"site": "O2", "mean": -2.28, "tensor": [[-1.91, 0, 0.09], [0, -2.25, 0], [0.05, 0, -2.69]]}, {"site": "O3", "mean": -2.32, "tensor": [[-2.19, 0, -0.05], [0, -2.37, 0], [-0.09, 0, -2.4]]}, {"site": "O4", "mean": -2.22, "tensor": [[-1.73, 0, 0.09], [0, -3.04, 0], [0.19, 0, -1.89]]}, {"site": "O5", "mean": -2.46, "tensor": [[-2.45, 0, -0.19], [0, -2.39, 0], [-0.28, 0, -2.53]]}]}, "measured": ["Measured on Gd2GeO5 (P21/c): refractive index 1.941."], "ground_state": {"method": "r²SCAN", "program": "dft", "energy_above_hull_meV_per_atom": 7, "magnetic_order": "ferrimagnetic", "kind_of_order_is_decided_in_this_method": false}, "notes_on_the_results": {"notes": ["Those differ slightly, which adds to the error of any difference between the runs, and can by itself fail a check.", "The field's k-mesh was a little too coarse. So HSE06's response is corrected by half of the change that PBEsol shows from that mesh to a converged one, since HSE06's electronic permittivity changed by about that share in our tests. Uncorrected, the mean electronic permittivity is 3.62.", "The remaining notes are on the crystal's structure and ground state.", "The crystal lies 7 meV per atom above another structure of this formula, one from the Materials Project in space group P2_1/c.", "The magnetic order is undecided, since the lowest states are too close to rank with confidence.", "The gap depends on the order: in r²SCAN and on the same k-points, another state, with opposed spins and no net moment, has a gap that is 0.06 eV wider."]}, "run_times": {"this_property": ["HSE06 single point (32 atoms, 6 k-points, spin-polarised): 34 s on 16 vCPUs (AMD EPYC).", "HSE06 DFPT permittivity and Born charges with their ground state (32 atoms, 6 k-points, spin-polarised): 17 min on 32 vCPUs (Intel Xeon).", "PBEsol single point (32 atoms, 24 k-points, spin-polarised): 65 s on 4 vCPUs (AMD EPYC).", "PBEsol single point (32 atoms, 90 k-points, spin-polarised): 74 s on 16 vCPUs (Intel Xeon).", "PBEsol single point with band energies, 2 runs (32 atoms, 90 k-points, spin-polarised): 50 s (bands at 33 k-points) and 83 s (bands at 78 k-points) on 16 vCPUs (AMD EPYC).", "PBEsol DFPT permittivity and Born charges with their ground state (32 atoms, 6 k-points, spin-polarised): 5.5 min on 16 vCPUs (Intel Xeon).", "PBEsol DFPT permittivity and Born charges with their ground state (32 atoms, 24 k-points, further k-points of its own for the field's response, spin-polarised): 1.9 min on 16 vCPUs (AMD EPYC).", "Together these used 12 vCPU-hours."]}}